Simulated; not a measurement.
{"formula": "C9H10EuN3O9", "space_group": "P-1", "property": "electric field gradients and quadrupole couplings", "method": {"name": "r²SCAN+rVV10", "program": "dft", "known_error": "In our tests on 74 crystals, none a known magnet or with a U, 83 quadrupole couplings lay typically 10% from the measured ones, but small ones can be far off, and in four salts with nearly degenerate d orbitals Fe's Mössbauer splittings were mostly 1.6 to 3 times too large."}, "notes": ["The gradients are for atoms at rest. Vzz is the tensor's principal value of largest size. A coupling is the size of eQVzz/h, for the isotope's tabulated quadrupole moment Q (Stone, IAEA, INDC(NDS)-0833, 2021). A site's number counts its element's sites in the structure's order.", "Spin–orbit coupling is left out, which can move the gradients at and beside Eu. In our tests it moved some heavy elements' by next to nothing, and Bi's in Bi₂Se₃ by over half.", "The gradients are those of the magnetic state, whose order, uneven filling of the orbitals or slight distortion can give a site a gradient or an asymmetry that the structure's symmetry forbids. Where it makes a site's atoms differ, the largest is given. An NQR line leaves out the hyperfine field of that order, which would split it.", "Our tests had no ²H, and no ¹⁴N in a molecule. Where water or a CH₃, NH₃ or NH₄ group turns, a measured coupling is an average, and can be far smaller.", "The remaining notes are on the crystal's structure and ground state.", "r²SCAN puts Eu's filled 4f levels too high, which narrows the gap of a compound of divalent Eu or closes it, and its volume can be 5% too small. It also binds trivalent Eu too weakly, by about 0.6 eV for each Eu atom beyond its usual error, in our test against measurement.", "Beside the open 4f shell of trivalent Ce, Eu or Yb, the gap in r²SCAN+rVV10 usually opens at the 4f levels, and was 4 to 8 times too narrow in our tests on five oxides.", "r²SCAN+rVV10 can choose the wrong magnetic order, or give one to a crystal that really has none."], "caution": "Some of these results are doubtful; see the notes after them.", "structure": {"cell": {"a": 7.995, "b": 9.111, "c": 10.081, "alpha": 66.05, "beta": 73.41, "gamma": 81.64}, "sites": [["Eu", "2i", 0.1199, 0.4428, 0.2049], ["C", "2i", 0.0263, 0.5887, 0.4562], ["C", "2i", 0.0659, 0.7833, 0.8888], ["C", "2i", 0.1822, 0.9175, 0.8449], ["C", "2i", 0.223, 0.9513, 0.9575], ["C", "2i", 0.2509, 1.0043, 0.6937], ["C", "2i", 0.3312, 0.0735, 0.9225], ["C", "2i", 0.3663, 0.1236, 0.6577], ["C", "2i", 0.4054, 0.1572, 0.7697], ["C", "2i", 0.4776, 0.4652, 0.9491], ["O", "2i", -0.0115, 0.786, 0.794], ["O", "2i", 0.013, 0.3222, 0.4705], ["O", "2i", 0.0493, 0.671, 0.0155], ["O", "2i", 0.1041, 0.6299, 0.3211], ["O", "2i", 0.1812, 0.9573, 0.367], ["O", "2i", 0.1958, 0.5094, 0.7264], ["O", "2i", 0.321, 0.4359, 0.9728], ["O", "2i", 0.3394, 0.2293, 0.2857], ["O", "2i", 0.3983, 0.5568, 0.1506], ["N", "2i", 0.4478, 0.6864, 0.4555], ["N", "2i", 0.4603, 0.2239, 0.5215], ["N", "2i", 0.4791, 0.7239, 0.3079], ["H", "2i", 0.0944, 0.0296, 0.319], ["H", "2i", 0.1218, 0.8574, 0.4314], ["H", "2i", 0.1648, 0.8794, 0.0741], ["H", "2i", 0.2197, 0.9778, 0.608], ["H", "2i", 0.2516, 0.4694, 0.8099], ["H", "2i", 0.2812, 0.5696, 0.6348], ["H", "2i", 0.3007, 0.1185, 0.3268], ["H", "2i", 0.3578, 0.1021, 1.0087], ["H", "2i", 0.3973, 0.2348, 0.3578], ["H", "2i", 0.421, 0.6637, 0.267]], "relaxed_in": "r²SCAN+rVV10", "starting_structure": "a measured one from the Crystallography Open Database"}, "values": {"sites": {"Eu": {"Vzz_1e21_V_per_m2": null}, "C1": {"Vzz_1e21_V_per_m2": 3.73, "asymmetry": 0.26}, "C2": {"Vzz_1e21_V_per_m2": 3.83, "asymmetry": 0.47}, "C3": {"Vzz_1e21_V_per_m2": 1.99, "asymmetry": 0.51}, "C4": {"Vzz_1e21_V_per_m2": 3.27, "asymmetry": 0.23}, "C5": {"Vzz_1e21_V_per_m2": 3.17, "asymmetry": 0.19}, "C6": {"Vzz_1e21_V_per_m2": 2.28, "asymmetry": 0.53}, "C7": {"Vzz_1e21_V_per_m2": -2.05, "asymmetry": 0.43}, "C8": {"Vzz_1e21_V_per_m2": -2.73, "asymmetry": 0.28}, "C9": {"Vzz_1e21_V_per_m2": 3.78, "asymmetry": 0.27}, "O1": {"Vzz_1e21_V_per_m2": -11.1, "asymmetry": 0.85, "isotope": "17O", "quadrupole_coupling_size_MHz": 6.86, "highest_NQR_line_MHz": 1.86}, "O2": {"Vzz_1e21_V_per_m2": -10.8, "asymmetry": 0.69, "isotope": "17O", "quadrupole_coupling_size_MHz": 6.69, "highest_NQR_line_MHz": 1.86}, "O3": {"Vzz_1e21_V_per_m2": -12.7, "asymmetry": 0.66, "isotope": "17O", "quadrupole_coupling_size_MHz": 7.84, "highest_NQR_line_MHz": 2.2}, "O4": {"Vzz_1e21_V_per_m2": -12.1, "asymmetry": 0.42, "isotope": "17O", "quadrupole_coupling_size_MHz": 7.48, "highest_NQR_line_MHz": 2.17}, "O5": {"Vzz_1e21_V_per_m2": -14.2, "asymmetry": 0.74, "isotope": "17O", "quadrupole_coupling_size_MHz": 8.79, "highest_NQR_line_MHz": 2.43}, "O6": {"Vzz_1e21_V_per_m2": -13.5, "asymmetry": 0.79, "isotope": "17O", "quadrupole_coupling_size_MHz": 8.38, "highest_NQR_line_MHz": 2.3}, "O7": {"Vzz_1e21_V_per_m2": -11.6, "asymmetry": 0.58, "isotope": "17O", "quadrupole_coupling_size_MHz": 7.15, "highest_NQR_line_MHz": 2.03}, "O8": {"Vzz_1e21_V_per_m2": -12.4, "asymmetry": 0.79, "isotope": "17O", "quadrupole_coupling_size_MHz": 7.71, "highest_NQR_line_MHz": 2.11}, "O9": {"Vzz_1e21_V_per_m2": -11.3, "asymmetry": 0.6, "isotope": "17O", "quadrupole_coupling_size_MHz": 7.0, "highest_NQR_line_MHz": 1.98}, "N1": {"Vzz_1e21_V_per_m2": -8.72, "asymmetry": 0.65, "Vzz_axis": "at 48° to its shortest bond (to N)", "isotope": "14N", "quadrupole_coupling_size_MHz": 4.31, "highest_NQR_line_MHz": 3.94}, "N2": {"Vzz_1e21_V_per_m2": -8.18, "asymmetry": 0.41, "Vzz_axis": "at 66° to its shortest bond (to N)", "isotope": "14N", "quadrupole_coupling_size_MHz": 4.04, "highest_NQR_line_MHz": 3.45}, "N3": {"Vzz_1e21_V_per_m2": -5.72, "asymmetry": 0.97, "isotope": "14N", "quadrupole_coupling_size_MHz": 2.83, "highest_NQR_line_MHz": 2.81}, "H1": {"Vzz_1e21_V_per_m2": 3.65, "asymmetry": 0.14, "isotope": "2H", "quadrupole_coupling_size_MHz": 0.252, "highest_NQR_line_MHz": 0.198}, "H2": {"Vzz_1e21_V_per_m2": 3.79, "asymmetry": 0.12, "isotope": "2H", "quadrupole_coupling_size_MHz": 0.262, "highest_NQR_line_MHz": 0.204}, "H3": {"Vzz_1e21_V_per_m2": 2.77, "asymmetry": 0.05, "isotope": "2H", "quadrupole_coupling_size_MHz": 0.191, "highest_NQR_line_MHz": 0.146}, "H4": {"Vzz_1e21_V_per_m2": 2.77, "asymmetry": 0.05, "isotope": "2H", "quadrupole_coupling_size_MHz": 0.191, "highest_NQR_line_MHz": 0.146}, "H5": {"Vzz_1e21_V_per_m2": 3.47, "asymmetry": 0.13, "isotope": "2H", "quadrupole_coupling_size_MHz": 0.24, "highest_NQR_line_MHz": 0.188}, "H6": {"Vzz_1e21_V_per_m2": 3.5, "asymmetry": 0.13, "isotope": "2H", "quadrupole_coupling_size_MHz": 0.242, "highest_NQR_line_MHz": 0.19}, "H7": {"Vzz_1e21_V_per_m2": 3.3, "asymmetry": 0.15, "isotope": "2H", "quadrupole_coupling_size_MHz": 0.228, "highest_NQR_line_MHz": 0.179}, "H8": {"Vzz_1e21_V_per_m2": 2.86, "asymmetry": 0.07, "isotope": "2H", "quadrupole_coupling_size_MHz": 0.198, "highest_NQR_line_MHz": 0.152}, "H9": {"Vzz_1e21_V_per_m2": 3.17, "asymmetry": 0.14, "isotope": "2H", "quadrupole_coupling_size_MHz": 0.219, "highest_NQR_line_MHz": 0.172}, "H10": {"Vzz_1e21_V_per_m2": 2.87, "asymmetry": 0.18, "isotope": "2H", "quadrupole_coupling_size_MHz": 0.199, "highest_NQR_line_MHz": 0.158}}}, "ground_state": {"method": "r²SCAN+rVV10", "program": "dft", "energy_above_hull_meV_per_atom": 159, "magnetic_order": "ferromagnetic", "kind_of_order_is_decided_in_this_method": false}, "notes_on_the_results": {"notes": ["In 10²¹ V/m², Vzz comes out as +8.02 (asymmetry 0.22) at Eu. That isn't given as a value, since the f shell isn't half full, and this calculation can't be relied on for which of its orbitals are filled.", "By Löwdin's projections, N1's p orbital along the axis of Vzz holds 1.45 electrons, and the two across it 1.06 each on average; N2's p orbital along the axis of Vzz holds 1.51 electrons, and the two across it 1.12 each on average; N3's p orbital along the axis of Vzz holds 1.47 electrons, and the two across it 1.19 each on average. These counts move charge from anions to cations, so they compare only between sites with like neighbours, and to about 0.03 electron. In our tests such counts followed large changes of a gradient, but not always those of about 10%.", "Where the asymmetry is near 1, Vzz's sign and axis say little.", "The remaining notes are on the crystal's structure and ground state.", "Its Eu has a moment of about 6 μB, which marks it as trivalent, or nearly so. The real trivalent ion has no moment in its ground state, since its orbital moment, which is left out here, cancels its spin. r²SCAN+rVV10 also puts its one empty majority-spin 4f level at or just above the Fermi level, which closes any real gap or makes it far too narrow.", "The magnetic order is undecided, since the lowest states are too close to rank with confidence."]}, "run_times": {"this_property": ["r²SCAN+rVV10 single point with electric field gradients (64 atoms, 60 k-points, spin-polarised): 3.3 min on 16 vCPUs (AMD EPYC).", "r²SCAN+rVV10 single point (64 atoms, 60 k-points, spin-polarised): 3.8 min on 16 vCPUs (AMD EPYC).", "Together these used 1.9 vCPU-hours."]}}